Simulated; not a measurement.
{"formula": "Cu2As2Se5", "space_group": "C2/m", "property": "plasma frequency and Fermi velocity", "method": {"name": "r²SCAN+rVV10", "program": "The DFT code and BoltzTraP2 26.3.1", "known_error": "In our tests on 28 metals, its plasma frequencies missed the measured ones by 13% in the median and were mostly too high, most of all in the magnets Fe and FeSn, at 1.7 and 2.6 times the measured."}, "notes": ["BoltzTraP2 interpolated the bands from 2318 irreducible k-points. The sums over the Fermi surface are at 300 K, without spin–orbit coupling. The plasma frequency is Drude's, unscreened. All electrons are taken to have one mean free path λ, which isn't calculated. Correlations that make electrons heavier are left out."], "values": {"plasma_frequency_eV": 1.94, "rms_fermi_velocity_1e5_m_per_s": 3.1, "resistivity_times_mean_free_path_1e-16_ohm_m2": 44.8, "lowest_plasma_frequency_eV": 0.94, "highest_plasma_frequency_eV": 2.93, "resistivity_times_mean_free_path_along_best_axis_1e-16_ohm_m2": 22.3, "resistivity_times_mean_free_path_along_worst_axis_1e-16_ohm_m2": 123}, "structure": {"cell": {"a": 18.546, "b": 3.514, "c": 6.452, "beta": 99.22}, "sites": [["Cu", "4i", 0.4055, 0, 0.0147], ["As", "4i", 0.0973, 0, 0.5198], ["Se", "2a", 0, 0, 0], ["Se", "4i", 0.1667, 0, 0.8663], ["Se", "4i", 0.3355, 0, 0.6316]], "relaxed_in": "r²SCAN+rVV10", "starting_structure": "a calculated one from the Alexandria database"}, "ground_state": {"method": "r²SCAN+rVV10", "program": "dft", "energy_above_hull_meV_per_atom": 72, "magnetic_order": "none"}, "notes_on_the_results": {"notes": ["The plasma frequency is 2.93 eV along b, 1.37 at 18° from a and 0.94 at 18° from the normal to the ab plane, with a root mean square of 1.94. On their own k-mesh, these sums have 0.35 states per eV and atom at the Fermi level.", "The resistivity times λ is 22.3 × 10⁻¹⁶ Ω m² along b, 71.7 at 6° from [10−1] and 123 at 24° from the normal to the ab plane, with a harmonic mean of 44.8."]}, "run_times": {"this_property": ["r²SCAN+rVV10 single point with band energies, 8 runs (9 atoms, 225 k-points): from 6 s (bands at 111 k-points) to 36 s (bands at 1,159 k-points) on 16 vCPUs (AMD EPYC), summing to 3.1 min.", "BoltzTraP2, band interpolation and Boltzmann transport, 4 runs (9 atoms, 4 bands): from 2 s (111 irreducible k-points) to 27 s (2,318 irreducible k-points) on 4 vCPUs (AMD EPYC), summing to 37 s.", "Together these used 52 vCPU-minutes."]}}